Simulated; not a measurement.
{"formula": "Rb2Cd(SeO3)2", "space_group": "R-3m", "property": "point defect", "of": {"defect": "C on O's site"}, "method": {"name": "HSE06 supercell at one k-point, with the atoms held where r²SCAN left them after a search in PBEsol, and corrected for its size", "program": "VASP 6.6.1, with our DFT code for the band gap and the permittivities, and pydefect 0.10.1 for the correction"}, "notes": ["Charges from +4 to −2 were calculated, in a supercell of 66 atoms whose images lie 11.0 Å apart. There, at one mean-value k-point, away from Γ, VASP relaxed 22 defect structures with PBEsol, and then, with r²SCAN, the best at each charge that the defect held. A relaxation stops, often at its first step in the second functional, once it is predicted to gain under 4 meV more in the first or 8 meV in the second, and that gain is counted. One that runs out of steps may have up to 50 meV left. The size correction (after Kumagai and Oba) uses a static permittivity of 5.0 to 9.0 by axis.", "The remaining notes are on the crystal's structure and ground state.", "The gap in r²SCAN is typically 20 to 30% too narrow, by our tests."], "caution": "Some of these results are doubtful; see the notes after them.", "structure": {"cell": {"a": 5.756, "c": 19.718}, "sites": [["Rb", "6c", 0, 0, 0.1968], ["Cd", "3a", 0, 0, 0], ["Se", "6c", 0, 0, 0.3732], ["O", "18h", 0.1546, 0.8454, 0.5903]], "relaxed_in": "r²SCAN", "starting_structure": "a measured one from the Crystallography Open Database"}, "values": {"host_band_gap_eV": 5.45, "stable_charges": null, "transition_levels": [{"charges": "+2/+1", "above_valence_band_eV": null, "below_conduction_band_eV": null}, {"charges": "+1/0", "above_valence_band_eV": null, "below_conduction_band_eV": null}, {"charges": "0/-2", "above_valence_band_eV": null, "below_conduction_band_eV": null}]}, "ground_state": {"method": "r²SCAN", "program": "our DFT code", "energy_above_hull_meV_per_atom": 0, "magnetic_order": "none"}, "notes_on_the_results": {"notes": ["VASP then ran HSE06 on five of the defect's structures and on the perfect cell, with the atoms held. Those are the states that were stable in r²SCAN or might become so, and the hybrid hasn't tested any other charge. The valence-band top is the perfect cell's highest level, moved by r²SCAN's step from its k-point to the true top, and the gap of 5.4 eV is HSE06's by our DFT code.", "The study in r²SCAN has these doubts. At a charge of +3 the last hole lies on the host, is repelled by the defect, and is bound by less than the valence-band top moves from r²SCAN to HSE06, so that charge isn't counted. At a charge of +1, but for the move of the valence-band top to HSE06's, holes are bound hardly more deeply than in the perfect crystal, if at all, and may lie on the host. So that charge isn't counted. At a charge of −2, but for the move of the conduction-band bottom to HSE06's, electrons are bound hardly more deeply than in the perfect crystal, if at all, and may lie on the host. So that charge isn't counted. Whether a charge more positive than 0 is stable isn't known, since that turns on an energy that this method can't give. Whether a charge more negative than 0 is stable isn't known, since that turns on an energy that this method can't give. The hybrid ran only on its structures, so a level beside a charge of +1 and −2 isn't settled here either.", "A charge of +3 isn't counted, since in r²SCAN the last carrier at +3 lies on the host, and is repelled by the defect.", "As the Fermi level rises through the gap, the defect's charge seems to go from +3 to +2, then +1, then 0, then −2. (+3/+2) isn't settled, and came out 0.42 eV above the valence-band top and 5.03 eV below the conduction-band bottom. (+2/+1) isn't settled, and came out 0.95 eV above the valence-band top and 4.50 eV below the conduction-band bottom. (+1/0) isn't settled, and came out 1.08 eV above the valence-band top and 4.36 eV below the conduction-band bottom. (0/−2) isn't settled: at a charge of −1, the search for a trapped hole found only one that has at most a quarter of its orbital on any one atom, and whose depth this method can't give. Such a carrier can still be a small polaron that one atom shares with its neighbours. By r²SCAN or r²SCAN+rVV10, with the self-interaction taken out, most that we examined had over two thirds of their orbital on seven atoms. Whatever that state's energy, the charges 0 and −2 cross 4.98 eV above the valence-band top and 0.46 eV below the conduction-band bottom. The charge of 0 may not be stable at all, since the state at a charge of −1 may lie lower.", "Counting from the valence-band top, the study from r²SCAN's energies, in the same gap, has (+3/+2) at 0.48 eV; (+2/+1) at 0.56 eV; (+1/0) at 1.17 eV; (0/−2) unsettled at 4.91 eV. Not all of that study's levels are settled.", "At a charge of −2, it has 2 O at 1.26 to 1.30 Å, where O had 1 Se at 1.70 Å (of which 1 Se is now 2.74 Å away), and lies 0.8 Å off the site, and one O atom has moved 2.9 Å off its site. At a charge of 0, it has 2 O at 1.27 Å and 1 Se at 1.90 Å, where O had 1 Se at 1.70 Å, and lies 1.2 Å off the site, and one O atom has moved 2.8 Å towards the defect's site. At a charge of +1, with one unpaired electron and 62% of the atoms' spin on one Se, it has 2 O at 1.26 Å, where O had 1 Se at 1.70 Å (of which 1 Se is now 1.91 Å away), and lies 1.3 Å off the site, and one O atom has moved 2.7 Å towards the defect's site. At a charge of +2, it has 3 O at 1.23 to 1.35 Å, where O had 1 Se at 1.70 Å (of which 1 Se is now 2.76 Å away), and lies 2.0 Å off the site, and one O atom has moved 2.1 Å off its site. At a charge of +3, with one unpaired electron and 65% of the atoms' spin on one Se, it has 3 O at 1.26 to 1.36 Å, where O had 1 Se at 1.70 Å (of which 1 Se is now 2.75 Å away), and lies 2.0 Å off the site, and 2 O atoms have moved 1.4 to 1.6 Å off their sites.", "At a charge of +1, HSE06 leaves a force of 1.4 eV/Å, net of any in the perfect cell, on an atom, so that state might gain up to some tenths of an eV by relaxing.", "At a charge of +2 and +3 it has moved so far that it is really an interstitial beside a vacancy. Only the nearest neighbours are listed, so longer bonds may be left out.", "HSE06 often makes so wide a gap too narrow, by a few tenths of an eV or, in the widest, by over 2 eV, so levels may lie further from one edge or both than is given, and one just inside the true gap may be missed."], "on_the_method": {"known_error": "Only two deep acceptors' levels were checked, which were 0.06 and 0.13 eV deeper than measured."}}, "run_times": {"this_property": ["Our DFT code, r²SCAN single point (11 atoms, 4×4×4 k-mesh): 9 s on 4 vCPUs (Intel Xeon).", "Our DFT code, HSE06 single point with band energies (11 atoms, 36 k-points, bands at 3 k-points): 24 s on 16 vCPUs (Intel Xeon).", "Our DFT code, r²SCAN single point with band energies (11 atoms, 108 k-points, bands at 4 k-points): 11 s on 4 vCPUs (Intel Xeon).", "Our DFT code, r²SCAN DFPT Γ-point phonons, permittivity and Born charges with their ground state (11 atoms, 4×4×4 k-mesh, further k-points of its own for the field's response): 36 s on 16 vCPUs (Intel Xeon).", "pydefect, finite-size charge corrections, 33 runs: 2 to 5 s each on 4 vCPUs, summing to 83 s.", "Its runs, timed or not, include those on the perfect crystal, and the semilocal search for the defect's structures."]}}